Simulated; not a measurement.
{"formula": "NiBi", "space_group": "Cmcm", "property": "vacancy", "of": {"defect": "Ni vacancy", "charge": 0}, "method": {"name": "r²SCAN supercell, relaxed in a fixed cell", "program": "dft", "known_error": "In 25 pure metals the vacancy's energy was 0.3 eV from the measured one on average and up to 1.1 eV off; no alloy or metallic compound was checked, and of magnetic compounds only two oxides, whose O vacancies were 0.3 and 0.9 eV too high."}, "notes": ["It is in a supercell of 48 atoms that repeats every 10.0 Å.", "The values leave out spin–orbit coupling."], "caution": "The crystal's structure or ground state is in some doubt; see the notes after the results.", "values": {"formation_energy_with_its_atom_put_in_its_element_eV": -0.33, "the_same_with_no_atom_moved_eV": -0.24, "element_as": "ferromagnetic fcc Ni (space group Fm-3m)", "change_of_net_moment_muB": 0.0}, "structure": {"cell": {"a": 3.721, "b": 10, "c": 4.016}, "sites": [["Ni", "4c", 0, 0.0758, 0.25], ["Bi", "4c", 0, 0.3611, 0.25]], "relaxed_in": "r²SCAN", "starting_structure": "a calculated one from the Materials Cloud three-dimensional crystals database, as copied in the data set Massive Atomic Diversity"}, "ground_state": {"method": "r²SCAN", "program": "dft", "energy_above_hull_meV_per_atom": 139, "magnetic_order": "none"}, "notes_on_the_results": {"notes": ["Since its energy is below zero, the perfect crystal would give up some Ni to the element.", "Relaxing moves the nearest atoms: 2 Ni by 0.07 Å inwards; 7 Bi by between 0.03 Å inwards and 0.07 Å outwards.", "A learned potential (PET-OMat) gave DFT its first guess, and found no other low minimum by pushing the atoms around this vacancy.", "The remaining notes are on the crystal's structure and ground state.", "Another structure of this formula, one from the Materials Project in space group P6_3/mmc, lies 115 meV per atom below the crystal."]}, "run_times": {"this_property": ["The learned potential PET-OMat, relaxations of a supercell with a vacancy (47 atoms, 1 defect position): 39 s on 16 vCPUs (AMD EPYC).", "r²SCAN relaxation in a fixed cell, 2 runs (3×3×3 k-mesh, 4 steps): 58 s (47 atoms) and 75 s (48 atoms) on 16 vCPUs (Intel Xeon).", "r²SCAN single point, 4 runs (47 atoms): from 57 s (3×3×3 k-mesh) to 3.1 min (3×3×3 k-mesh, spin-polarised) on 16 vCPUs (Intel Xeon), summing to 8.5 min.", "r²SCAN single point, 2 runs (4 atoms): 7 s (324 k-points) and 30 s (2,304 k-points) on 4 vCPUs (Intel Xeon).", "Together these used 3.1 vCPU-hours.", "Its runs, timed or not, include those on the perfect crystal, but not any shared ones behind its element's energy."]}}